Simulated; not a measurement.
{"formula": "GeP2Se6", "space_group": "R3", "property": "Seebeck coefficient against doping and temperature", "of": {"carriers": "electrons"}, "method": {"name": "Boltzmann equation at a constant relaxation time, on HSE06's bands with spin–orbit coupling, as our own script fitted them to its levels and r²SCAN's", "program": "The DFT code and BoltzTraP2 26.3.1", "known_error": "In our tests on 16 doped crystals with gaps under 1 eV in r²SCAN, it missed 66 measured coefficients by 20 μV/K in the median, and nine in ten by under 70."}, "notes": ["BoltzTraP2 interpolated the bands from 319 k-points that symmetry leaves distinct, and misses further points near the edges by about 2 meV.", "Each mass is that of one parabolic band with as many electrons and the same conductivity or Seebeck coefficient. Those are of the electrons alone, and count the undoped crystal's own among them.", "The values without an axis are for grains of all orientations side by side.", "While one sign of carrier conducts, the coefficient depends on how the relaxation time changes with energy, and not on its length. The second set of values has scattering in proportion to the density of states, which in doped crystals missed measurements by more, nearly always falling short, and sometimes had the wrong sign.", "Doping only moves the Fermi level in the static crystal's bands, which is crude at 10²¹ per cm³. Phonon drag and polarons are left out, and whether the crystal can be so doped or so heated isn't calculated."], "caution": "Some of these results are doubtful; see the notes after them.", "values": {"net_doping_per_cm3": [1e+18, 1e+19, 1e+20, 1e+21], "seebeck_coefficient_microvolt_per_K": {"300 K": [-307, -131, -49, -55], "600 K": [-414, -228, -121, -86], "900 K": [-493, -334, -191, -105]}, "seebeck_coefficient_with_scattering_by_density_of_states_microvolt_per_K": {"300 K": [-255, -86, 12, 19], "600 K": [-343, -155, -11, 76], "900 K": [-412, -226, -59, 65]}, "seebeck_coefficient_by_axis_microvolt_per_K": {"a": {"300 K": [-306, -130, -49, -57], "600 K": [-412, -227, -125, -88], "900 K": [-489, -335, -195, -105]}, "c": {"300 K": [-311, -136, -47, -44], "600 K": [-418, -231, -110, -81], "900 K": [-506, -329, -180, -104]}}, "conductivity_over_relaxation_time_1e18_per_ohm_m_s": {"300 K": [0.11, 1.1, 7.0, 29], "600 K": [0.093, 0.88, 5.8, 25], "900 K": [0.067, 0.58, 4.4, 22]}, "conductivity_over_relaxation_time_by_axis_1e18_per_ohm_m_s": {"a": {"300 K": [0.13, 1.2, 7.5, 34], "600 K": [0.1, 0.97, 6.3, 30], "900 K": [0.075, 0.65, 4.8, 25]}, "c": {"300 K": [0.085, 0.82, 6.1, 17], "600 K": [0.073, 0.7, 4.7, 16], "900 K": [0.052, 0.46, 3.4, 15]}}, "undoped_seebeck_coefficient_microvolt_per_K": {"600 K": -577, "900 K": -370}, "undoped_seebeck_coefficient_with_scattering_by_density_of_states_microvolt_per_K": {"600 K": -796, "900 K": -516}, "undoped_seebeck_coefficient_by_axis_microvolt_per_K": {"a": {"600 K": -512, "900 K": -319}, "c": {"600 K": -790, "900 K": -540}}, "undoped_conductivity_over_relaxation_time_1e18_per_ohm_m_s": {"600 K": 0.00053, "900 K": 0.023}, "undoped_conductivity_over_relaxation_time_by_axis_1e18_per_ohm_m_s": {"a": {"600 K": 0.0006, "900 K": 0.026}, "c": {"600 K": 0.00037, "900 K": 0.016}}, "undoped_carriers_of_each_sign_per_cm3": {"600 K": 4800000000000000.0, "900 K": 3.1e+17}, "fermi_level_above_the_conduction_band_bottom_eV": {"300 K": [-0.03, 0.06, 0.25, 0.42], "600 K": [-0.12, 0.01, 0.2, 0.4], "900 K": [-0.25, -0.08, 0.13, 0.37]}, "conductivity_mass_in_electron_masses": {"300 K": [0.25, 0.27, 0.4, 0.99], "600 K": [0.3, 0.32, 0.49, 1.1], "900 K": [0.46, 0.48, 0.65, 1.3]}, "seebeck_mass_in_electron_masses": {"300 K": [0.23, 0.23, 0.35, 1.9], "600 K": [0.27, 0.28, 0.49, 1.5], "900 K": [0.42, 0.44, 0.64, 1.3]}, "highest_power_factor_over_relaxation_time_1e10_W_per_m_K2_s": {"300 K": 9.2, "600 K": 20, "900 K": 25}, "doping_at_that_power_factor_per_cm3": {"300 K": 7e+20, "600 K": 8e+20, "900 K": 7e+20}, "seebeck_coefficient_at_that_power_factor_microvolt_per_K": {"300 K": -64, "600 K": -96, "900 K": -124}, "with_a_coefficient_of_at_least_100_microvolt_per_K": {"highest_power_factor_over_relaxation_time_1e10_W_per_m_K2_s": {"300 K": 1.8, "600 K": 20}, "doping_at_that_power_factor_per_cm3": {"300 K": 9e+18, "600 K": 7e+20}, "seebeck_coefficient_at_that_power_factor_microvolt_per_K": {"300 K": -141, "600 K": -101}}, "gap_of_these_bands_eV": 1.01}, "structure": {"cell": {"a": 6.245, "c": 19.825}, "sites": [["Ge", "3a", 0, 0, 0], ["P", "3a", 0, 0, 0.2759], ["P", "3a", 0, 0, 0.3878], ["Se", "9b", 0.0048, 0.3181, 0.084], ["Se", "9b", 0.005, 0.6907, 0.9147]], "relaxed_in": "r²SCAN+rVV10", "starting_structure": "a calculated one from the Alexandria database"}, "ground_state": {"method": "r²SCAN+rVV10", "program": "dft", "energy_above_hull_meV_per_atom": 5, "magnetic_order": "none"}, "notes_on_the_results": {"notes": ["The bands are r²SCAN's, corrected by a fit to HSE06's own levels at 35 k-points. Near the edges the fit misses a point that is left out of it by about 4 meV, on average.", "The bands have a gap of 1.01 eV, against a gap of 0.58 eV in r²SCAN with spin–orbit coupling.", "Within 0.3 eV of their bottom, the conduction bands have minima at Γ (one valley).", "The undoped crystal's own electrons and holes change the coefficient by 10 μV/K or more up to 10¹⁸ per cm³ at 900 K, and the second set's often at heavier doping and lower temperature too. Those values hang on the gap, and on giving electrons and holes the same relaxation time.", "The undoped values hang on the gap, and the coefficient above all on the assumption that electrons and holes have the same relaxation time. At 600 K they hold only for a perfect crystal, since a real one's defects can outnumber so few carriers. At 600 K the coefficient can be tens of μV/K off, since the sums count no state over 18 kT from the Fermi level. At 300 K the gap is too wide for the sums to give them.", "The highest power factor is sought among the dopings of 10¹⁷ to 10²¹ per cm³ that give the coefficient the carriers' own sign, and leave the Fermi level within 0.5 eV of the gap. At 300 and 600 K its coefficient is under 100 μV/K in size, so the carriers' own conduction of heat would leave a poor thermoelectric.", "The remaining notes are on the crystal's structure and ground state.", "At its size, the gap in r²SCAN+rVV10 is typically 20 to 40% too narrow, by our tests, and can be under half the real one."]}, "run_times": {"this_property": ["r²SCAN single point, 2 runs (9 atoms): 10 s (50 k-points) and 25 s (196 k-points) on 4 vCPUs (AMD EPYC).", "r²SCAN single point with band energies (9 atoms, 100 k-points, bands at 113 k-points): 13 s on 16 vCPUs (AMD EPYC).", "r²SCAN single point with band energies (9 atoms, 100 k-points, bands at 18 k-points): 18 s on 4 vCPUs (AMD EPYC).", "r²SCAN+SOC single point with band energies, 7 runs (9 atoms, 98 k-points): from 19 s (bands at 53 k-points) to 74 s (bands at 90 k-points) on 16 vCPUs, summing to 4.4 min.", "Gaussian-process model of a hybrid's correction to the bands, 3 runs: 1 to 3 s each on 4 vCPUs (AMD EPYC), summing to 6 s.", "HSE06+SOC single point with band energies, 2 runs (9 atoms, 25 k-points, light settings): 5.6 min (bands at 12 k-points) and 7.0 min (bands at 18 k-points) on 16 vCPUs (Intel Xeon).", "BoltzTraP2, band interpolation and Boltzmann transport (9 atoms, 14 bands, 319 irreducible k-points): 6 s on 4 vCPUs (AMD EPYC).", "BoltzTraP2, band interpolation and search for valleys (9 atoms, 14 bands, 319 irreducible k-points): 3 s on 4 vCPUs (AMD EPYC).", "Together these used 4.7 vCPU-hours."]}}